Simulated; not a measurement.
{"formula": "Mo9O26", "space_group": "P2/c", "property": "surface energy and work function", "of": {"face": "(1 0 0)", "terminations": ["MoO2, with O at 0.78 Å beneath it as cut", "O, with Mo at 0.71 Å beneath it as cut"]}, "method": {"name": "r²SCAN on a slab", "program": "dft", "known_error": "In our r²SCAN tests, work functions were 0.2 eV too low on average and up to 0.7 (37 faces of 16 crystals), and five elements' mean surface energies within 21% of measurement; compounds' are untested."}, "notes": ["The surface stress is rough: in our test on one face of a metal, it went from 0.8 to 1.9 N/m with the mesh and the thickness.", "The cut breaks 8.7 Mo–O (1.83 to 1.98 Å) bonds per nm², for the two new faces together.", "The slab's two sides differ, so its energy and stress are their means, and any pair of numbers is in the order of the terminations.", "The slab's atoms weren't shaken in DFT, so any distortion that orders the orbitals at the face may have been missed. In our tests with a U on six faces whose ions have a choice of orbitals, shaking lowered two surface energies, by 12 and 23%.", "The slab is bare and stoichiometric. A learned potential (PET-OMat) chose its cut and starting positions, from which r²SCAN relaxed it, with its middle held. A reconstruction may have been missed, and no other thickness was tried."], "caution": "Some of these results are doubtful; see the notes after them.", "values": {"mean_surface_energy_J_per_m2": 1.03, "work_function_eV": [5.01, 6.61], "mean_tensile_surface_stress_averaged_over_directions_N_per_m": -0.1, "outer_atoms_move_out_from_slab_middle_A": [{"O": {"least": -0.06, "greatest": 0.2}, "Mo": -0.13}, {"O": 0.52}]}, "structure": {"cell": {"a": 14.589, "b": 4.078, "c": 16.906, "beta": 95.33}, "sites": [["Mo", "2e", 0, 0.0809, 0.25], ["Mo", "4g", 0.1113, 0.0837, 0.9559], ["Mo", "4g", 0.2213, 0.0887, 0.6621], ["Mo", "4g", 0.3348, 0.0895, 0.3676], ["Mo", "4g", 0.4528, 0.0937, 0.5823], ["O", "2a", 0, 0, 0], ["O", "2e", 0, 0.4966, 0.25], ["O", "4g", 0.0598, -0.0033, 0.3537], ["O", "4g", 0.1138, 0.0122, 0.7062], ["O", "4g", 0.1144, 0.5, 0.9574], ["O", "4g", 0.1722, 0.0078, 0.561], ["O", "4g", 0.2276, 0.4946, 0.1642], ["O", "4g", 0.2333, 0.004, 0.4183], ["O", "4g", 0.2867, 0.0129, 0.2675], ["O", "4g", 0.3391, 0.493, 0.8712], ["O", "4g", 0.3468, 0.012, 0.6229], ["O", "4g", 0.4206, 0.002, 0.4705], ["O", "4g", 0.454, 0.4882, 0.0782], ["O", "4g", 0.4602, 0.011, 0.8351]], "relaxed_in": "r²SCAN", "starting_structure": "a calculated one from the Materials Project", "slab": {"atoms": 70, "thickness_A": 14.5, "surface_cell": {"a": 4.08, "b": 16.91, "gamma": 90.0}}}, "ground_state": {"method": "r²SCAN", "program": "dft", "energy_above_hull_meV_per_atom": 0, "magnetic_order": "none"}, "notes_on_the_results": {"notes": ["Relaxing moves O atoms by up to 1.5 Å, so the values are of a face that has rearranged, and may no longer end as it was cut.", "The slab has a gap of 0.16 eV, at whose middle the Fermi level is taken.", "In r²SCAN+U (U = 2.7 eV on Mo) the crystal has a gap of 0.32 eV. Here it's relaxed and cut without the U, which our slabs keep only for closed shells, or for magnets with a clear gap. The slab's d or f electrons may still have settled in other orbitals than the crystal's, which isn't checked directly.", "Another cut of this face gives 1.05 J/m², as the mean of its two sides.", "The remaining notes are on the crystal's structure and ground state.", "The ground state's bands, in r²SCAN, touch or overlap only slightly, and that functional can close a real gap."]}, "run_times": {"this_property": ["The learned potential PET-OMat, first guess at the structure, which DFT may not use (70 atoms): 16 s on 4 vCPUs (AMD EPYC).", "The learned potential PET-OMat, screening and relaxations of candidate slabs, 4 runs: from 3.1 min (at most 112 atoms, 1 face) to 13 min (at most 200 atoms, 5 faces) on 16 vCPUs (AMD EPYC), summing to 24 min.", "r²SCAN relaxation in a fixed cell, 2 runs (cell with vacuum): 8 s (70 atoms, 27 k-points, 9 steps) and 31 s (140 atoms, 18 k-points, 13 steps) on one H100 GPU.", "r²SCAN relaxation in a fixed cell (70 atoms, 27 k-points, cell with vacuum, 12 steps): 5.1 min on 16 vCPUs (AMD EPYC).", "r²SCAN single point, 5 runs: from 2.2 min (70 atoms, 280 k-points) to 7.2 min (140 atoms, 28 k-points, cell with vacuum) on 16 vCPUs, summing to 21 min.", "r²SCAN single point (70 atoms, 280 k-points): 6 s on one H100 GPU.", "r²SCAN single point with band energies, 4 runs (70 atoms, 56 k-points, cell with vacuum): from 3.0 min (bands at 21 k-points) to 3.9 min (bands at 26 k-points) on 16 vCPUs (AMD EPYC), summing to 14 min.", "r²SCAN relaxation in a fixed cell, 2 runs (70 atoms, 27 k-points, cell with vacuum): 2.6 min (8 steps) and 3.2 min (9 steps) on 16 vCPUs (AMD EPYC).", "r²SCAN single point, 2 runs (70 atoms, 56 k-points, cell with vacuum): 2.3 to 3.4 min each on 16 vCPUs (AMD EPYC).", "Together these used 20 vCPU-hours and 44 s of an H100.", "These runs were for 5 cuts of its faces together."]}}